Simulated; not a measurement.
{"formula": "Ag5(BF4)F4", "space_group": "I-4", "property": "orbital make-up of the electronic states", "method": {"name": "r²SCAN, with Löwdin's projections of the states", "program": "our DFT code", "known_error": "In our tests on 61 crystals, our DFT code and VASP agreed within 0.05 eV on a centre and 1 point on a share nine times in ten, but another choice of orbitals often changes a share by 10 to 60% of itself, and typically moves a centre by 0.1 eV, or by 0.3 for an early metal's d and 0.7 for a metal's p."}, "notes": ["Our DFT code projects the states on free atoms' orbitals, made orthogonal by Löwdin's method, and our own script averages over energy, so counts and shares are approximate.", "A shell's centre is the mean energy of the middle 80% of its filled states, over all its element's atoms, and its marks are the means around their 10% and 90% points. Its count includes its share of the bonds, so a formally empty shell has one too.", "What a shell has below the lowest energy that is counted, as in the 2s bands of N, O and F, is left out, so its count can be short.", "Energies are from the valence-band top, and states are counted down to −12 eV. A shell may have gaps between its marks, so its centre is a mean and needn't be a level. Weight in a distant band can pull a mark far out, and the centre too.", "The shares of the highest filled and the lowest empty state are means over any states that are degenerate with them. Those within 0.3 eV can differ, since a flatter band nearby can outweigh that state.", "The remaining notes are on the crystal's structure and ground state.", "r²SCAN puts Cu's and Ag's filled d levels too high, so such a compound's gap is typically 1 to 2 eV too narrow, and can close."], "caution": "Some of these results are doubtful; see the notes after them.", "structure": {"cell": {"a": 6.913, "c": 8.587}, "sites": [["Ag", "2a", 0, 0, 0], ["Ag", "8g", 0.1287, 0.2877, 0.608], ["B", "2c", 0, 0.5, 0.25], ["F", "8g", 0.0031, 0.6673, 0.3414], ["F", "8g", 0.1268, 0.2832, 0.8854]], "relaxed_in": "r²SCAN", "starting_structure": "a calculated one from the Alexandria database"}, "values": {"filled_shells": {"Ag 4d": {"electrons_per_atom": 9.9, "centre_eV": -1.16, "lower_mark_eV": -2.9, "upper_mark_eV": -0.4}, "B 2p": {"electrons_per_atom": 0.8, "centre_eV": -7.8, "lower_mark_eV": -7.9, "upper_mark_eV": -6.1}, "F 2p": {"electrons_per_atom": 5.6, "centre_eV": -4.34, "lower_mark_eV": -7.5, "upper_mark_eV": -1.6}}, "shares_within_0.3_eV_of_the_valence_band_top_percent": {"Ag 4d": 72, "F 2p": 26, "the rest": 1}, "shares_within_0.3_eV_of_the_conduction_band_bottom_percent": {"Ag 4d": 4, "F 2p": 4, "the rest": 92}, "shares_of_the_highest_filled_state_percent": {"Ag 4d": 70, "F 2p": 28, "the rest": 1}, "shares_of_the_lowest_empty_state_percent": {"Ag 4d": 5, "F 2p": 1, "the rest": 94}}, "ground_state": {"method": "r²SCAN", "program": "our DFT code", "energy_above_hull_meV_per_atom": 88, "magnetic_order": "none"}, "notes_on_the_results": {"notes": ["The rest of the states lies in shells that aren't named, such as most elements' outer s, or in no orbital, as between the atoms. At the conduction-band bottom it is so large that the named shells are a poor description. Most metals' empty p shells aren't projected on, so their neighbours' counts and shares take in part of that weight."]}, "run_times": {"this_property": ["Our DFT code, r²SCAN single point with density of states (14 atoms, 5×5×5 k-mesh, 12×12×12 k-mesh for the density of states): 37 s on 16 vCPUs (AMD EPYC)."]}}